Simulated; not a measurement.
{"formula": "CsOs2O6", "space_group": "Fd-3m", "property": "sound speeds, the Debye temperature, and rough estimates of the thermal conductivity", "method": {"name": "Christoffel's equation for sound, starting from the crystal as relaxed in vdW-DF-cx", "program": "VASP 6.6.1", "run_in": "vdW-DF-cx", "by_quantity": ["Debye temperature, longitudinal speed of sound, transverse speed of sound: vdW-DF-cx, from the elastic constants"], "in_general": "The elastic constants, from strained cells in the ground state's own method, give the speeds and the Debye temperature. Cahill's model gives the conductivity of a glass, and Slack's formula a rough one for the crystal, with no scattering calculated and the anharmonicity guessed from Poisson's ratio. In our test on 51 measured crystals, with r²SCAN's elastic constants, Slack's was typically off by a factor of 2.6, either way. The ground state's own program gives the stresses. Our own scripts fit the elastic constants to them, and apply the published formulas."}, "values": {"longitudinal_sound_speed_of_a_polycrystal_in_km/s": 5.79, "shear_sound_speed_of_a_polycrystal_in_km/s": 3.37, "Debye_mean_of_the_sound_speeds_in_km/s": 3.73, "highest_sound_speed_in_any_direction_in_km/s": 5.94, "lowest_sound_speed_in_any_direction_in_km/s": 3.09, "acoustic_impedance_of_a_polycrystal_in_MRayl": 44.7, "Debye_temperature_from_the_elastic_constants_in_K": 455, "least_lattice_thermal_conductivity_at_300_K_by_Cahill's_model_in_W/(m_K)": 1.02, "lattice_thermal_conductivity_at_300_K_by_Slack's_formula_in_W/(m_K)": null}, "structure": {"origin_choice": 2, "cell": {"a": 10.163}, "sites": [["Cs", "8a", 0.125, 0.125, 0.125], ["Os", "16d", 0.5, 0.5, 0.5], ["O", "48f", 0.4357, 0.125, 0.125]], "relaxed_in": "vdW-DF-cx", "starting_structure": "a calculated one from the Materials Project"}, "notes_on_the_results": {"notes": ["Sound, from the elastic constants by VASP's vdW-DF-cx: in a polycrystal 5.79 km/s lengthwise and 3.37 in shear, from a bulk modulus of 142 GPa, a shear modulus of 87.5 GPa and a density of 7.71 g/cm³. Its acoustic impedance is 44.7 MRayl.", "The three waves' speeds in km/s are 5.58, 3.56 and 3.56 along a. Over all directions they range from 3.09 to 5.94.", "Debye temperature: 455 K, from a mean speed of 3.73 km/s, which is over the single crystal's directions and weights the slowest waves most.", "Cahill's model gives 1.02 W/(m K) at 300 K for the conductivity that its lattice would have as a glass, which is roughly the least that it could have.", "In vdW-DF-cx it is a metal, whose electrons carry and scatter heat, so Slack's estimate is left out."]}, "run_times": {"this_calculation": ["The learned potential PET-OMat, finite-difference Hessian to precondition DFT's relaxation, 2 runs (18 atoms): 10 to 11 s each on 4 vCPUs (AMD EPYC).", "VASP, vdW-DF-cx relaxation in a fixed cell for the elastic constants, 2 runs (18 atoms, 8×8×8 k-mesh): 16 min (5 steps) and 18 min (4 steps) on 32 vCPUs (AMD EPYC).", "Together these used 18 vCPU-hours."]}}